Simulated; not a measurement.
{"formula": "Zr2Ga", "space_group": "I4/mcm", "property": "plasma frequency and Fermi velocity", "method": {"name": "r²SCAN", "program": "The DFT code and BoltzTraP2 26.3.1", "known_error": "In our tests on 28 metals, its plasma frequencies missed the measured ones by 13% in the median and were mostly too high, most of all in the magnets Fe and FeSn, at 1.7 and 2.6 times the measured."}, "notes": ["BoltzTraP2 interpolated the bands from 2601 irreducible k-points. The sums over the Fermi surface are at 300 K, without spin–orbit coupling. The plasma frequency is Drude's, unscreened. All electrons are taken to have one mean free path λ, which isn't calculated. Correlations that make electrons heavier are left out."], "caution": "The crystal's structure or ground state is in some doubt; see the notes after the results.", "structure": {"cell": {"a": 6.689, "c": 5.457}, "sites": [["Zr", "8h", 0.154, 0.654, 0], ["Ga", "4a", 0, 0, 0.25]], "relaxed_in": "r²SCAN", "starting_structure": "a measured one from the Crystallography Open Database"}, "values": {"plasma_frequency_eV": 4.03, "rms_fermi_velocity_1e5_m_per_s": 3.88, "resistivity_times_mean_free_path_1e-16_ohm_m2": 12.6, "lowest_plasma_frequency_eV": 3.54, "highest_plasma_frequency_eV": 4.86, "resistivity_times_mean_free_path_along_best_axis_1e-16_ohm_m2": 9.56, "resistivity_times_mean_free_path_along_worst_axis_1e-16_ohm_m2": 15.0}, "ground_state": {"method": "r²SCAN", "program": "dft", "energy_above_hull_meV_per_atom": 0, "magnetic_order": "none"}, "notes_on_the_results": {"notes": ["The plasma frequency is 3.54 eV in the ab plane and 4.86 along c, with a root mean square of 4.03.", "The resistivity times λ is 15.0 × 10⁻¹⁶ Ω m² in the ab plane and 9.56 along c, with a harmonic mean of 12.6.", "The remaining notes are on the crystal's structure and ground state.", "Learned potentials relaxed some other structures of this formula and put them higher, and DFT didn't calculate them, so one may still be lower."]}, "run_times": {"this_property": ["r²SCAN single point with band energies, 2 runs (6 atoms, 7×7×7 k-mesh): 12 s (bands at 75 k-points) and 16 s (bands at 163 k-points) on 4 vCPUs (Intel Xeon).", "r²SCAN single point with band energies, 7 runs (6 atoms, 7×7×7 k-mesh): from 3 s (bands at 320 k-points) to 29 s (bands at 2,601 k-points) on 16 vCPUs, summing to 79 s.", "BoltzTraP2, band interpolation and Boltzmann transport, 5 runs (6 atoms): from 4 s (6 bands, 75 irreducible k-points) to 48 s (7 bands, 2,601 irreducible k-points) on 4 vCPUs (AMD EPYC), summing to 73 s.", "Together these used 28 vCPU-minutes."]}}